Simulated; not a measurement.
{"material": "amorphous SiO₂/largely crystalline HfO₂ with an oxide layer of 75% Zr and 25% Sr", "family": "dipole layers between amorphous silica and largely crystalline hafnia", "design": {"dopant": "Sr", "codopant": "Zr", "share": 75}, "added_cations_1e14_per_cm2": {"Sr": 1.81, "Zr": 5.44}, "method": "Learned potentials made this structure. NEP89 quenched the two films, and PET-MAD relaxed them, and then, with every mass set to 25 u, melted the middle of the stack at 5000 K, held it at 3200 K for 4.5 ps, cooled it to 1400 K in 9 ps and then to 100 K, and relaxed it. r²SCAN at 500 eV (PAW, Γ point, dipole correction) then relaxed it for up to 12 steps, towards 0.12 eV/Å. Atoms tagged 0 stayed where the potentials put them, and those tagged 2 moved as one body. The undoped stacks' and crystalline oxides' values were calculated beforehand in the DFT code, with the same PAW files. A threshold shift is the vacuum step of a blank, which is the same stack with a layer of HfO₂, less this stack's.", "check_against_measurements": "This method missed its check: for six elements, differences between mean shifts were 0.32 V off, where 0.25 was allowed and predicting no change gives 0.44. That supports a large change's direction, and not its size. The other quantities are unchecked. Measured with Sr alone, in other stacks: the most negative of five caps of unknown dose (Kirsch et al., Applied Physics Letters, 2008), whose shifts were 0.25 to 0.6 V in size (Sivasubramani et al., VLSI Symposium 2007). No measured shift was compared for Zr.", "limits": "There is no silicon channel, gate metal or fixed charge, and the layer was put at the interface by hand. The potentials have no explicit long-range electrostatics. PET-MAD's energies favour large dipoles more than r²SCAN's do, so it probably exaggerates differences between layers. The slab's free faces can set its gap. The melt's height is fixed by an assumed volume for each oxide, which the added thickness mostly repeats.", "note": "This is one small glass. Its step scatters from glass to glass by 0.6 to 1.2 V, depending on the layer, so only the mean of many is a prediction. A state's shares are as the DFT code divides it among the atoms, and another division would give other shares.", "zero_of_the_shifts": "The blank only adds HfO₂ to HfO₂, which should shift nothing, yet its vacuum step lies 0.26 ± 0.05 V from that of the stack with no layer, for an unknown cause. So the zero of these shifts is unsure by about that much, and those from the blank were mostly more negative than the measured ones.", "threshold_shift_of_all_cells_V": {"mean": -0.429, "standard_error": 0.064, "cells": 127, "mean_from_the_stack_with_no_layer": -0.161}, "r2SCAN": {"vacuum_step_hafnia_less_silica_eV": -1.072, "slab_gap_eV": 4.282, "highest_filled_state_shares": {"O": 0.95, "Si": 0.0, "Hf": 0.01, "Zr": 0.04, "Sr": 0.01}, "lowest_empty_state_shares": {"O": 0.56, "Si": 0.4, "Hf": 0.01, "Zr": 0.02, "Sr": 0.01}, "threshold_shift_V": -0.448, "largest_force_left_eV_per_angstrom": 0.255, "dopants": {"Sr": {"effective_coordination_number": 6.14, "oxygen_bond_angstrom": 2.611, "share_of_its_oxygens_on_Si": 0.46, "share_of_its_oxygens_on_Hf": 0.54}, "Zr": {"effective_coordination_number": 5.12, "oxygen_bond_angstrom": 2.091, "share_of_its_oxygens_on_Si": 0.39, "share_of_its_oxygens_on_Hf": 0.61}}, "Si_O_Si_bridges": 42, "oxygens_on_one_Si": 12, "O_O_bonds": 0}, "structure_from_the_learned_potentials": {"cell_angstrom": [10.5, 10.5, 29.0], "elements": "O Si O Si O O O Si O O Si Si O O Si Si O Si O Si O O O O O O Si O O Si Si O Si O O O O O O O O O Si O Si Si Si Si O O O O O O O O Si Si O O O O Si Si O O Si O O O O Si O O Hf O Hf O O O O O O O Hf Hf O Hf O O O O O O O O O O O Hf O Hf O O O Hf Hf O Hf O Hf O O O O Hf O O O O O Hf Hf Hf O Hf O Hf O O O O O Hf Hf O Hf Hf Hf O Hf O Hf O O O O O O Zr O Zr O Zr O O O Zr Sr O Zr O Zr O Sr O", "tags": "1001101011100111000101100011100111001000000110010111100010001011001111101211211111111112221221112222222121112221222121212221111122212112222111221111111111111111111111", "positions_angstrom": [[5.258, 0.843, 11.872], [8.084, 5.656, 6.505], [2.458, 1.23, 7.701], [0.566, 1.07, 12.308], [4.136, 6.066, 9.8], [4.621, 7.228, 5.41], [2.196, 3.026, 9.799], [8.967, 0.831, 7.089], [3.545, 6.339, 12.325], [6.261, 8.115, 10.524], [2.331, 3.451, 11.362], [7.81, 8.662, 6.707], [7.625, 8.585, 8.34], [8.252, 6.422, 10.662], [1.927, 6.39, 12.098], [6.714, 9.331, 9.557], [8.011, 5.58, 8.134], [2.859, 3.557, 5.672], [8.404, 7.239, 6.178], [6.912, 6.962, 11.524], [5.014, 1.647, 7.148], [7.285, 7.493, 12.99], [9.864, 2.014, 12.924], [6.356, 9.006, 6.075], [0.539, 3.223, 7.87], [4.599, 8.04, 7.874], [6.53, 1.348, 11.036], [7.478, 2.276, 11.919], [5.968, 5.651, 11.594], [5.016, 5.669, 5.824], [3.93, 6.607, 8.3], [7.355, 0.011, 10.503], [1.26, 7.407, 9.148], [1.494, 4.795, 11.826], [9.648, 1.973, 6.141], [4.716, 5.544, 7.402], [0.218, 0.393, 10.846], [10.43, 6.488, 8.858], [6.643, 5.344, 5.74], [5.637, 10.237, 8.663], [2.336, 6.854, 8.057], [2.965, 3.714, 7.284], [6.07, 1.26, 8.295], [7.85, 1.562, 14.522], [4.411, 5.45, 11.277], [10.417, 3.417, 6.351], [4.815, 8.59, 6.344], [0.303, 6.966, 16.316], [9.85, 0.458, 8.384], [9.335, 8.715, 10.18], [6.095, 9.921, 14.025], [1.838, 2.122, 12.178], [1.64, 7.147, 10.679], [3.967, 4.629, 5.077], [7.546, 1.38, 7.648], [0.984, 8.976, 8.949], [4.83, 0.222, 13.306], [3.644, 0.997, 6.559], [3.87, 9.921, 6.129], [9.304, 4.615, 6.12], [3.908, 3.91, 11.463], [1.226, 3.705, 5.368], [8.849, 6.614, 9.191], [8.334, 2.502, 13.283], [8.76, 9.914, 6.302], [3.258, 1.998, 5.312], [10.286, 9.91, 9.593], [3.254, 2.55, 18.259], [6.038, 2.114, 9.675], [5.443, 9.576, 16.561], [0.71, 10.321, 13.343], [2.073, 2.758, 8.236], [1.666, 5.17, 19.71], [3.238, 9.064, 22.101], [3.29, 2.215, 15.912], [8.626, 7.644, 20.099], [1.485, 7.95, 22.386], [1.375, 7.697, 20.203], [1.462, 2.396, 20.157], [3.092, 10.212, 18.257], [2.358, 0.374, 15.541], [6.776, 5.022, 18.218], [8.352, 3.664, 16.524], [3.512, 4.054, 15.101], [3.185, 1.13, 19.759], [3.362, 6.244, 19.731], [4.937, 7.697, 20.219], [10.236, 0.037, 23.489], [8.485, 4.134, 23.915], [4.984, 4.134, 23.923], [3.86, 5.144, 17.813], [8.487, 1.328, 23.864], [1.488, 9.388, 23.913], [5.029, 5.124, 20.058], [0.7, 8.445, 15.737], [10.088, 2.277, 18.317], [10.235, 9.064, 22.1], [8.484, 9.386, 23.915], [4.985, 6.577, 23.866], [3.237, 5.284, 23.491], [10.233, 1.287, 21.905], [3.238, 0.033, 23.492], [1.482, 6.578, 23.858], [4.635, 1.388, 14.424], [1.482, 1.33, 23.862], [10.138, 0.915, 19.792], [10.212, 6.275, 19.76], [6.823, 2.451, 18.519], [6.736, 0.035, 23.492], [3.238, 3.814, 22.1], [8.484, 2.699, 22.389], [8.548, 2.365, 20.327], [6.732, 3.815, 22.102], [3.237, 1.287, 21.909], [4.986, 9.385, 23.919], [5.137, 3.653, 18.559], [6.73, 6.538, 21.91], [6.692, 8.012, 18.412], [6.733, 9.066, 22.099], [1.429, 2.874, 16.466], [10.235, 6.536, 21.905], [8.484, 7.95, 22.389], [6.734, 5.283, 23.493], [1.492, 8.988, 18.632], [1.432, 10.385, 20.103], [8.448, 9.0, 17.869], [8.328, 10.324, 19.648], [4.806, 8.944, 18.41], [1.488, 4.136, 23.915], [3.237, 6.537, 21.908], [4.989, 1.328, 23.868], [10.336, 10.058, 18.104], [8.487, 6.575, 23.859], [8.452, 3.732, 18.595], [6.795, 6.412, 19.764], [10.237, 3.812, 22.1], [4.986, 7.947, 22.39], [1.487, 2.698, 22.388], [10.236, 5.284, 23.488], [3.188, 7.685, 18.247], [6.802, 1.076, 19.904], [5.203, 2.284, 16.698], [4.985, 2.697, 22.392], [6.734, 1.289, 21.908], [9.574, 6.235, 15.556], [8.47, 5.149, 20.106], [4.915, 2.422, 20.26], [1.636, 6.055, 16.356], [3.58, 9.757, 13.105], [1.269, 3.558, 18.343], [8.221, 4.056, 13.724], [3.605, 5.808, 15.919], [1.262, 7.281, 13.24], [6.087, 8.094, 15.091], [10.158, 4.853, 18.267], [3.829, 7.785, 15.178], [7.893, 0.232, 17.004], [6.368, 0.866, 15.804], [10.13, 1.259, 15.998], [5.993, 6.049, 15.447], [2.261, 9.188, 14.517], [7.823, 8.266, 16.013], [7.916, 5.124, 15.384], [5.133, 10.453, 19.684], [9.646, 8.393, 12.791], [10.324, 7.46, 17.902]]}, "structure_after_r2SCAN": {"cell_angstrom": [10.5, 10.5, 29.0], "elements": "O Si O Si O O O Si O O Si Si O O Si Si O Si O Si O O O O O O Si O O Si Si O Si O O O O O O O O O Si O Si Si Si Si O O O O O O O O Si Si O O O O Si Si O O Si O O O O Si O O Hf O Hf O O O O O O O Hf Hf O Hf O O O O O O O O O O O Hf O Hf O O O Hf Hf O Hf O Hf O O O O Hf O O O O O Hf Hf Hf O Hf O Hf O O O O O Hf Hf O Hf Hf Hf O Hf O Hf O O O O O O Zr O Zr O Zr O O O Zr Sr O Zr O Zr O Sr O", "tags": "1001101011100111000101100011100111001000000110010111100010001011001111101211211111111112221221112222222121112221222121212221111122212112222111221111111111111111111111", "positions_angstrom": [[5.415, 0.851, 11.718], [8.084, 5.656, 6.505], [2.458, 1.23, 7.701], [0.588, 0.981, 12.22], [4.127, 6.033, 9.783], [4.621, 7.228, 5.41], [2.179, 3.007, 9.794], [8.967, 0.831, 7.089], [3.587, 6.262, 12.294], [6.292, 8.109, 10.527], [2.352, 3.392, 11.355], [7.81, 8.662, 6.707], [7.625, 8.585, 8.34], [8.27, 6.356, 10.63], [1.974, 6.34, 12.048], [6.714, 9.322, 9.537], [8.011, 5.58, 8.134], [2.859, 3.557, 5.672], [8.404, 7.239, 6.178], [6.94, 6.865, 11.429], [5.014, 1.647, 7.148], [7.292, 7.307, 12.933], [9.965, 1.999, 12.863], [6.356, 9.006, 6.075], [0.539, 3.223, 7.87], [4.599, 8.04, 7.874], [6.678, 1.378, 10.902], [7.685, 2.327, 11.668], [5.988, 5.566, 11.5], [5.016, 5.669, 5.824], [3.93, 6.607, 8.3], [7.468, 0.013, 10.376], [1.252, 7.392, 9.135], [1.528, 4.741, 11.838], [9.648, 1.973, 6.141], [4.716, 5.544, 7.402], [0.144, 0.301, 10.807], [10.43, 6.488, 8.858], [6.643, 5.344, 5.74], [5.637, 10.237, 8.663], [2.336, 6.854, 8.057], [2.965, 3.714, 7.284], [6.07, 1.26, 8.295], [7.855, 1.697, 14.263], [4.43, 5.37, 11.228], [10.417, 3.417, 6.351], [4.815, 8.59, 6.344], [0.568, 6.715, 15.934], [9.85, 0.458, 8.384], [9.3, 8.548, 9.994], [6.391, 9.769, 13.689], [1.888, 2.012, 12.117], [1.678, 7.103, 10.65], [3.967, 4.629, 5.077], [7.546, 1.38, 7.648], [0.984, 8.976, 8.949], [5.091, 0.055, 13.078], [3.644, 0.997, 6.559], [3.87, 9.921, 6.129], [9.304, 4.615, 6.12], [3.931, 3.833, 11.417], [1.226, 3.705, 5.368], [8.868, 6.78, 9.195], [8.444, 2.605, 13.065], [8.76, 9.914, 6.302], [3.258, 1.998, 5.312], [10.241, 9.843, 9.539], [3.428, 2.107, 17.714], [6.074, 2.169, 9.617], [5.764, 9.505, 16.265], [0.729, 10.238, 13.265], [2.073, 2.758, 8.236], [1.829, 4.892, 19.304], [3.433, 8.773, 21.576], [3.463, 2.154, 15.462], [8.796, 7.355, 19.65], [1.681, 7.659, 21.862], [1.583, 7.418, 19.641], [1.674, 2.11, 19.661], [3.307, 9.833, 17.764], [2.528, 0.279, 15.177], [6.948, 4.657, 17.752], [8.627, 3.666, 16.037], [3.644, 3.984, 14.578], [3.364, 0.777, 19.244], [3.539, 5.943, 19.242], [5.122, 7.422, 19.732], [10.432, -0.254, 22.964], [8.68, 3.844, 23.39], [5.179, 3.843, 23.398], [3.87, 4.692, 17.415], [8.683, 1.038, 23.339], [1.683, 9.098, 23.388], [5.223, 4.874, 19.56], [1.165, 8.258, 15.724], [10.316, 1.992, 17.809], [10.431, 8.774, 21.575], [8.68, 9.096, 23.39], [5.181, 6.286, 23.341], [3.433, 4.993, 22.966], [10.428, 0.996, 21.38], [3.433, -0.257, 22.967], [1.678, 6.287, 23.333], [4.876, 1.149, 14.246], [1.677, 1.039, 23.337], [10.339, 0.617, 19.257], [10.39, 5.982, 19.283], [7.075, 1.92, 17.743], [6.931, -0.256, 22.967], [3.434, 3.524, 21.576], [8.68, 2.408, 21.864], [8.672, 2.081, 19.779], [6.927, 3.524, 21.577], [3.433, 0.997, 21.384], [5.182, 9.094, 23.394], [5.338, 3.369, 18.04], [6.926, 6.247, 21.385], [6.888, 7.665, 17.907], [6.929, 8.775, 21.574], [1.612, 2.792, 15.979], [10.431, 6.246, 21.38], [8.68, 7.659, 21.864], [6.93, 4.992, 22.968], [1.69, 8.667, 18.029], [1.632, 10.102, 19.537], [8.658, 8.708, 17.366], [8.468, 10.034, 19.069], [5.019, 8.633, 17.976], [1.684, 3.845, 23.39], [3.432, 6.247, 21.383], [5.185, 1.037, 23.343], [10.514, 9.74, 17.66], [8.682, 6.285, 23.334], [8.675, 3.433, 18.069], [6.98, 6.104, 19.277], [10.432, 3.522, 21.575], [5.181, 7.656, 21.865], [1.683, 2.408, 21.863], [10.432, 4.993, 22.963], [3.466, 7.303, 17.696], [6.977, 0.784, 19.38], [5.374, 2.513, 16.163], [5.18, 2.406, 21.867], [6.93, 0.998, 21.383], [9.904, 6.196, 14.949], [8.647, 4.85, 19.583], [5.187, 2.148, 19.706], [1.824, 5.747, 16.019], [3.835, 9.595, 12.834], [1.532, 3.334, 17.891], [8.33, 4.184, 13.382], [3.832, 5.633, 15.55], [1.377, 7.301, 13.182], [6.183, 7.98, 14.759], [10.371, 4.539, 17.829], [4.04, 7.691, 14.89], [8.303, -0.14, 16.289], [6.622, 0.9, 15.628], [10.399, 1.118, 15.491], [6.033, 5.912, 15.191], [2.474, 9.073, 14.219], [8.044, 7.79, 15.552], [8.068, 5.213, 15.067], [5.299, 10.158, 19.238], [9.588, 8.192, 13.268], [10.358, 7.117, 17.44]]}, "run_times": ["melt and quench of 2 cells with the learned potential PET-MAD, 64 runs (166 atoms): 2,000 to 5,212 s each on 4 vCPUs (AMD EPYC, Intel Xeon).", "r²SCAN relaxation, 128 runs (166 atoms): 101 to 847 s each on 16 vCPUs (AMD EPYC, Intel Xeon).", "HSE06 single point, 4 runs (166 atoms): 490 to 643 s each on 16 vCPUs (AMD EPYC)."]}